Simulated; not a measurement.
{"material": "amorphous SiO₂/largely crystalline HfO₂ with an oxide layer of 50% Al and 50% In", "family": "dipole layers between amorphous silica and largely crystalline hafnia", "design": {"dopant": "Al", "codopant": "In", "share": 50}, "added_cations_1e14_per_cm2": {"Al": 3.63, "In": 3.63}, "method": "Learned potentials made this structure. NEP89 quenched the two films, and PET-MAD relaxed them, and then, with every mass set to 25 u, melted the middle of the stack at 5000 K, held it at 3200 K for 4.5 ps, cooled it to 1400 K in 9 ps and then to 100 K, and relaxed it. r²SCAN at 500 eV (PAW, Γ point, dipole correction) then relaxed it for up to 12 steps, towards 0.12 eV/Å. Atoms tagged 0 stayed where the potentials put them, and those tagged 2 moved as one body. The undoped stacks' and crystalline oxides' values were calculated beforehand in the DFT code, with the same PAW files. A threshold shift is the vacuum step of a blank, which is the same stack with a layer of HfO₂, less this stack's.", "check_against_measurements": "This method missed its check: for six elements, differences between mean shifts were 0.32 V off, where 0.25 was allowed and predicting no change gives 0.44. That supports a large change's direction, and not its size. The other quantities are unchecked. Measured with Al alone, in other stacks: +40 mV for each 10¹⁴/cm² (Suarez-Segovia et al., IEEE Electron Device Letters), and +0.12 V for 0.56 nm of its oxide (Zheng et al., IEEE Transactions on Electron Devices, 2022). No measured shift was compared for In.", "limits": "There is no silicon channel, gate metal or fixed charge, and the layer was put at the interface by hand. The potentials have no explicit long-range electrostatics. PET-MAD's energies favour large dipoles more than r²SCAN's do, so it probably exaggerates differences between layers. The slab's free faces can set its gap. The melt's height is fixed by an assumed volume for each oxide, which the added thickness mostly repeats.", "note": "This is one small glass. Its step scatters from glass to glass by 0.6 to 1.2 V, depending on the layer, so only the mean of many is a prediction. A state's shares are as the DFT code divides it among the atoms, and another division would give other shares.", "zero_of_the_shifts": "The blank only adds HfO₂ to HfO₂, which should shift nothing, yet its vacuum step lies 0.26 ± 0.05 V from that of the stack with no layer, for an unknown cause. So the zero of these shifts is unsure by about that much, and those from the blank were mostly more negative than the measured ones.", "threshold_shift_of_all_cells_V": {"mean": 0.037, "standard_error": 0.075, "cells": 128, "mean_from_the_stack_with_no_layer": 0.302}, "r2SCAN": {"vacuum_step_hafnia_less_silica_eV": 0.534, "slab_gap_eV": 3.187, "highest_filled_state_shares": {"Si": 0.0, "O": 0.94, "Hf": 0.06, "In": 0.0, "Al": 0.0}, "lowest_empty_state_shares": {"Si": 0.05, "O": 0.56, "Hf": 0.13, "In": 0.24, "Al": 0.02}, "threshold_shift_V": -0.93, "largest_force_left_eV_per_angstrom": 0.089, "dopants": {"Al": {"effective_coordination_number": 4.15, "oxygen_bond_angstrom": 1.794, "share_of_its_oxygens_on_Si": 0.18, "share_of_its_oxygens_on_Hf": 0.88}, "In": {"effective_coordination_number": 5.15, "oxygen_bond_angstrom": 2.147, "share_of_its_oxygens_on_Si": 0.29, "share_of_its_oxygens_on_Hf": 0.86}}, "Si_O_Si_bridges": 40, "oxygens_on_one_Si": 16, "O_O_bonds": 0}, "structure_from_the_learned_potentials": {"cell_angstrom": [10.5, 10.5, 30.0], "elements": "Si O O Si Si Si Si O O Si Si O Si O O O O O O Si O O Si O O O O Si O Si O Si O O O O O O Si O O O Si O Si O Si Si O Si O Si Si O O Si O O O O O O O Si O Si O O O O O O O O O O Hf O O O O O O Hf Hf O Hf Hf Hf Hf O Hf O O Hf Hf Hf O O O O O O Hf Hf O O O O O O O Hf O O Hf O O O O O Hf O Hf O O O O O O O Hf O Hf O Hf Hf O O O Hf O Hf Hf O In Al O O O Al Al In O In O O O O O Al In O O", "tags": "11100111110010101000110110011010100010101011100001110010100110110111010111121121121111111211121121112122112111212211122121112212122112112111221111111111111111111111", "positions_angstrom": [[1.844, 6.597, 17.03], [4.714, 5.57, 10.163], [2.632, 8.978, 15.223], [3.596, 3.694, 6.779], [5.059, 10.08, 8.599], [5.887, 6.401, 10.939], [1.198, 7.022, 12.057], [1.311, 0.037, 12.089], [8.687, 1.568, 12.446], [2.932, 7.496, 14.523], [6.963, 6.134, 8.366], [6.933, 4.547, 8.657], [0.222, 9.729, 11.277], [4.485, 0.013, 5.389], [6.504, 5.356, 11.966], [4.47, 0.942, 7.903], [3.433, 1.96, 13.145], [0.477, 1.61, 8.046], [4.698, 9.013, 7.451], [1.615, 8.083, 7.238], [4.442, 4.285, 13.522], [10.121, 5.668, 9.536], [4.222, 6.594, 6.732], [10.437, 3.555, 11.4], [7.979, 3.528, 10.875], [10.227, 4.294, 7.388], [6.672, 10.283, 8.766], [5.349, 9.465, 11.487], [3.346, 3.641, 11.148], [5.058, 1.201, 6.386], [8.864, 4.187, 13.317], [3.952, 9.093, 5.987], [10.18, 10.444, 9.917], [4.401, 7.62, 5.451], [2.312, 8.982, 6.029], [0.42, 6.954, 7.166], [2.486, 7.458, 12.972], [8.428, 6.353, 7.664], [4.38, 3.969, 9.928], [5.656, 6.439, 7.474], [0.759, 8.195, 11.053], [4.059, 3.789, 8.327], [3.213, 3.477, 12.786], [4.65, 9.758, 12.94], [7.128, 3.237, 9.554], [4.502, 2.638, 5.935], [7.608, 0.792, 7.867], [0.862, 3.185, 7.863], [8.03, 2.126, 8.738], [8.1, 0.022, 12.492], [1.638, 5.171, 17.685], [0.6, 4.66, 10.379], [9.959, 5.845, 7.904], [2.048, 3.235, 6.763], [9.325, 9.492, 12.138], [10.395, 0.1, 8.3], [6.899, 6.936, 9.766], [1.39, 3.783, 9.29], [3.802, 5.15, 6.131], [4.542, 9.781, 10.112], [1.796, 4.089, 13.448], [8.996, 0.065, 7.438], [0.38, 3.605, 15.992], [5.164, 4.012, 14.953], [0.916, 9.347, 8.039], [8.996, 3.121, 12.012], [5.631, 2.9, 10.083], [5.526, 9.976, 15.665], [6.688, 1.162, 6.55], [1.523, 5.693, 11.219], [2.917, 7.122, 7.647], [5.475, 7.829, 11.666], [3.802, 10.27, 20.438], [3.932, 2.534, 20.189], [8.155, 7.367, 18.174], [6.797, 0.312, 24.611], [9.18, 7.844, 14.316], [9.326, 6.081, 15.357], [8.727, 6.089, 22.971], [0.613, 1.21, 17.568], [3.89, 5.306, 19.798], [9.991, 4.048, 22.23], [5.746, 3.098, 17.799], [6.065, 8.621, 14.231], [0.213, 4.799, 14.408], [2.81, 2.697, 17.499], [2.841, 1.258, 18.95], [5.521, 6.607, 19.911], [0.249, 2.42, 21.258], [5.324, 5.889, 23.481], [9.202, 7.592, 20.906], [5.805, 2.533, 21.394], [4.96, 8.443, 18.83], [3.637, 9.48, 23.439], [5.957, 10.152, 19.8], [10.39, 5.988, 21.667], [7.663, 7.667, 22.265], [7.006, 10.062, 18.014], [4.198, 4.65, 16.075], [9.502, 9.517, 17.3], [6.709, 4.89, 24.455], [0.672, 7.696, 17.289], [0.429, 7.59, 22.735], [5.557, 9.931, 23.421], [2.971, 8.511, 19.562], [6.631, 8.397, 20.614], [7.471, 2.755, 22.522], [6.286, 6.154, 21.723], [6.772, 1.563, 19.726], [10.251, 5.866, 19.553], [2.049, 2.552, 22.356], [1.483, 0.904, 20.411], [2.801, 0.624, 22.184], [6.122, 7.959, 23.591], [7.486, 7.198, 13.417], [9.91, 7.941, 18.984], [4.66, 0.579, 18.082], [6.442, 0.344, 21.804], [4.683, 4.176, 22.458], [8.472, 4.391, 17.986], [3.57, 6.62, 23.983], [2.98, 4.149, 21.336], [2.416, 9.847, 17.983], [0.88, 9.841, 16.424], [8.605, 9.346, 22.882], [9.949, 0.88, 22.326], [1.341, 3.663, 19.971], [8.962, 2.476, 24.56], [1.961, 6.422, 15.36], [1.898, 5.715, 21.949], [4.517, 1.366, 23.008], [10.464, 4.229, 18.509], [7.447, 7.999, 15.75], [8.239, 1.005, 23.442], [6.515, 4.011, 20.187], [10.244, 9.367, 21.709], [8.363, 4.132, 23.656], [7.911, 1.933, 17.322], [9.485, 2.645, 19.59], [9.518, 9.816, 19.838], [2.52, 7.748, 22.739], [1.516, 9.679, 22.487], [6.093, 1.326, 16.786], [4.225, 4.303, 18.008], [3.796, 7.579, 21.133], [7.512, 5.797, 16.803], [1.468, 2.274, 16.387], [6.798, 10.247, 11.526], [7.67, 9.923, 13.933], [4.524, 7.38, 14.745], [7.866, 8.817, 17.225], [7.388, 5.408, 13.423], [2.696, 0.182, 13.557], [6.587, 4.937, 14.944], [4.197, 9.1, 16.927], [5.584, 2.467, 15.217], [0.016, 6.655, 13.156], [3.151, 7.294, 17.675], [5.779, 5.805, 18.056], [10.463, 9.203, 14.806], [7.31, 3.156, 18.824], [9.174, 0.833, 18.493], [1.742, 0.906, 15.33], [1.136, 8.207, 20.175]]}, "structure_after_r2SCAN": {"cell_angstrom": [10.5, 10.5, 30.0], "elements": "Si O O Si Si Si Si O O Si Si O Si O O O O O O Si O O Si O O O O Si O Si O Si O O O O O O Si O O O Si O Si O Si Si O Si O Si Si O O Si O O O O O O O Si O Si O O O O O O O O O O Hf O O O O O O Hf Hf O Hf Hf Hf Hf O Hf O O Hf Hf Hf O O O O O O Hf Hf O O O O O O O Hf O O Hf O O O O O Hf O Hf O O O O O O O Hf O Hf O Hf Hf O O O Hf O Hf Hf O In Al O O O Al Al In O In O O O O O Al In O O", "tags": "11100111110010101000110110011010100010101011100001110010100110110111010111121121121111111211121121112122112111212211122121112212122112112111221111111111111111111111", "positions_angstrom": [[1.855, 6.698, 16.956], [4.738, 5.577, 10.162], [2.676, 9.062, 15.16], [3.596, 3.694, 6.779], [5.059, 10.08, 8.599], [5.906, 6.43, 10.926], [1.237, 7.081, 12.0], [1.342, 0.102, 12.033], [8.728, 1.609, 12.428], [2.963, 7.579, 14.462], [6.963, 6.134, 8.366], [6.933, 4.547, 8.657], [0.253, 9.77, 11.252], [4.485, 0.013, 5.389], [6.576, 5.399, 11.923], [4.47, 0.942, 7.903], [3.435, 2.037, 13.162], [0.477, 1.61, 8.046], [4.698, 9.013, 7.451], [1.615, 8.083, 7.238], [4.493, 4.363, 13.421], [10.127, 5.679, 9.531], [4.222, 6.594, 6.732], [10.477, 3.611, 11.415], [8.029, 3.549, 10.847], [10.227, 4.294, 7.388], [6.672, 10.283, 8.766], [5.372, 9.494, 11.466], [3.344, 3.649, 11.113], [5.058, 1.201, 6.386], [8.889, 4.249, 13.287], [3.952, 9.093, 5.987], [10.167, 10.471, 9.906], [4.401, 7.62, 5.451], [2.312, 8.982, 6.029], [0.42, 6.954, 7.166], [2.52, 7.533, 12.908], [8.428, 6.353, 7.664], [4.398, 3.978, 9.922], [5.656, 6.439, 7.474], [0.802, 8.252, 10.99], [4.059, 3.789, 8.327], [3.235, 3.544, 12.758], [4.674, 9.821, 12.903], [7.144, 3.243, 9.557], [4.502, 2.638, 5.935], [7.608, 0.792, 7.867], [0.862, 3.185, 7.863], [8.03, 2.126, 8.738], [8.14, 0.064, 12.471], [1.663, 5.266, 17.604], [0.631, 4.694, 10.372], [9.959, 5.845, 7.904], [2.048, 3.235, 6.763], [9.365, 9.522, 12.128], [10.395, 0.1, 8.3], [6.899, 6.969, 9.741], [1.39, 3.783, 9.29], [3.802, 5.15, 6.131], [4.543, 9.804, 10.107], [1.838, 4.192, 13.406], [8.996, 0.065, 7.438], [0.389, 3.695, 15.932], [5.201, 4.116, 14.866], [0.916, 9.347, 8.039], [9.03, 3.169, 12.006], [5.649, 2.907, 10.088], [5.551, 10.066, 15.591], [6.688, 1.162, 6.55], [1.573, 5.753, 11.156], [2.917, 7.122, 7.647], [5.482, 7.859, 11.64], [3.813, 10.363, 20.354], [3.94, 2.615, 20.149], [8.168, 7.478, 18.122], [6.822, 0.431, 24.536], [9.223, 7.955, 14.235], [9.365, 6.186, 15.288], [8.752, 6.207, 22.896], [0.624, 1.308, 17.498], [3.915, 5.412, 19.714], [10.016, 4.167, 22.155], [5.719, 3.204, 17.728], [6.091, 8.688, 14.197], [0.252, 4.9, 14.376], [2.822, 2.8, 17.419], [2.855, 1.376, 18.887], [5.559, 6.691, 19.845], [0.272, 2.537, 21.2], [5.35, 6.007, 23.406], [9.228, 7.707, 20.837], [5.823, 2.657, 21.332], [4.981, 8.536, 18.756], [3.663, 9.598, 23.364], [5.969, 10.258, 19.737], [10.413, 6.108, 21.605], [7.689, 7.785, 22.19], [7.017, 10.174, 17.94], [4.208, 4.756, 15.961], [9.509, 9.63, 17.217], [6.734, 5.008, 24.38], [0.682, 7.786, 17.22], [0.454, 7.708, 22.66], [5.582, 10.05, 23.346], [2.993, 8.603, 19.486], [6.65, 8.51, 20.537], [7.496, 2.874, 22.446], [6.318, 6.269, 21.646], [6.774, 1.683, 19.641], [10.276, 5.975, 19.477], [2.074, 2.67, 22.281], [1.502, 1.018, 20.342], [2.826, 0.742, 22.108], [6.148, 8.078, 23.516], [7.528, 7.278, 13.352], [9.929, 8.041, 18.926], [4.664, 0.676, 18.004], [6.468, 0.463, 21.729], [4.708, 4.294, 22.383], [8.481, 4.494, 17.918], [3.596, 6.738, 23.908], [3.002, 4.267, 21.266], [2.423, 9.944, 17.909], [0.891, 9.941, 16.376], [8.631, 9.464, 22.807], [9.975, 0.999, 22.251], [1.373, 3.768, 19.888], [8.987, 2.594, 24.485], [1.966, 6.518, 15.285], [1.923, 5.833, 21.873], [4.543, 1.484, 22.932], [10.479, 4.333, 18.448], [7.47, 8.079, 15.699], [8.264, 1.123, 23.366], [6.51, 4.143, 20.101], [10.273, 9.487, 21.641], [8.389, 4.25, 23.581], [7.913, 2.052, 17.249], [9.515, 2.752, 19.527], [9.535, 9.924, 19.762], [2.546, 7.866, 22.664], [1.541, 9.797, 22.412], [6.103, 1.442, 16.726], [4.22, 4.444, 17.899], [3.822, 7.688, 21.057], [7.538, 5.912, 16.741], [1.48, 2.366, 16.324], [6.836, 10.257, 11.513], [7.732, 9.977, 13.919], [4.555, 7.444, 14.669], [7.878, 8.924, 17.166], [7.451, 5.491, 13.382], [2.708, 0.242, 13.528], [6.619, 5.034, 14.88], [4.222, 9.216, 16.876], [5.622, 2.574, 15.139], [0.044, 6.727, 13.077], [3.171, 7.385, 17.583], [5.79, 5.917, 17.953], [10.537, 9.272, 14.733], [7.295, 3.274, 18.738], [9.18, 0.953, 18.431], [1.743, 0.995, 15.269], [1.159, 8.313, 20.103]]}, "run_times": ["melt and quench of 2 cells with the learned potential PET-MAD, 64 runs (164 atoms): 1,983 to 5,738 s each on 4 vCPUs (AMD EPYC, Intel Xeon).", "r²SCAN relaxation, 128 runs (164 atoms): 97 to 1,461 s each on 16 vCPUs (AMD EPYC, Intel Xeon).", "HSE06 single point, 4 runs (164 atoms): 412 to 609 s each on 16 vCPUs (AMD EPYC)."]}